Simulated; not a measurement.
{"formula": "La3RhGe2", "space_group": "Pnma", "property": "relaxed structure and formation energy", "method": {"name": "r²SCAN", "program": "dft", "known_error": "On alloys and other crystals with few anions or none in our tests, it missed measured formation enthalpies by 0.05 eV per atom and volumes by 1.5% on average. Its competing phases and elements may have used any of our builds. Put on one zero, their energies agreed within 0.13 meV per atom in nine of ten, but about one magnetic run in fifty ended in another state."}, "notes": ["A learned potential took the relaxation's first steps, and DFT finished it. No distortion of lower symmetry was looked for, except any that an order of spins or orbitals brings, so the crystal may be unstable against one.", "The hull is built from a list of measured and predicted phases of these elements, in the same method. Most of those were relaxed by a learned potential and then loosely by DFT, which in a few left the potential's cell as it was.", "In our tests the cohesive energies of 22 transition metals missed by 0.4 eV per atom on average, and a compound carries its elements' errors in proportion.", "The states at the Fermi level are averaged over about 0.1 eV.", "A label such as La1 counts that element's sites, in the structure's order.", "The formation energy is relative to double hcp La, fcc Rh and diamond Ge.", "Our list of phases has no other structure of this formula, so none was compared."], "values": {"formation_energy_eV_per_atom": -0.963, "energy_above_hull_meV_per_atom": 0, "cohesive_energy_eV_per_atom": 5.13, "band_gap_eV": 0.0, "states_at_fermi_level_per_eV_per_atom": 0.16, "unenhanced_sommerfeld_coefficient_mJ_per_K2_per_mol_of_atoms": 0.38, "density_g_per_cm3": 6.9, "volume_Å3_per_atom": 26.68, "magnetic_order": "none", "dimensions_of_bonding": 3, "is_polar": false, "nearest_neighbours_Å": {"Rh–Ge": 2.68, "La–Rh": 2.87, "La–Ge": 3.08}, "neighbours": {"La1": "1 Rh at 2.87 Å, 5 Ge (2 at 3.13, 2 at 3.22 and 1 at 3.42 Å) and 7 La at 3.94 to 4.23 Å", "La2": "2 Rh at 2.95 Å, 5 Ge (4 at 3.20 to 3.25 and 1 at 3.65 Å) and 5 La (1 at 3.47, 2 at 3.89 and 2 at 4.03 Å)", "La3": "5 Ge (1 at 3.08, 2 at 3.21 and 2 at 3.25 Å), 3 Rh (2 at 3.14 and 1 at 3.21 Å) and 5 La (1 at 3.47, 2 at 3.88 and 2 at 3.89 Å)", "Rh": "3 Ge (1 at 2.68 and 2 at 2.70 Å) and 6 La at 2.87 to 3.21 Å", "Ge1": "1 Rh at 2.68 Å and 8 La at 3.21 to 3.65 Å", "Ge2": "2 Rh at 2.70 Å (112° apart) and 7 La at 3.08 to 3.25 Å"}, "lowest_mixture_of_other_formulas": [{"formula": "La4Ge3", "space_group": "I-43d", "share_of_atoms": 0.467, "formation_energy_eV_per_atom": -0.974, "structure_is_by_analogy": true}, {"formula": "La3Rh2Ge2", "space_group": "Pbcm", "share_of_atoms": 0.467, "formation_energy_eV_per_atom": -0.959, "structure_is_from": "the Materials Project"}, {"formula": "LaRh", "space_group": "P6_3/mmc", "share_of_atoms": 0.067, "formation_energy_eV_per_atom": -0.812, "structure_is_from": "Alexandria"}], "energy_above_that_mixture_meV_per_atom": -7}, "structure": {"cell": {"a": 12.356, "b": 4.461, "c": 11.616}, "sites": [["La", "4c", 0.0549, 0.25, 0.1268], ["La", "4c", 0.2275, 0.25, 0.8003], ["La", "4c", 0.3806, 0.25, 0.0511], ["Rh", "4c", 0.1268, 0.25, 0.3615], ["Ge", "4c", 0.3031, 0.25, 0.4962], ["Ge", "4c", 0.4859, 0.25, 0.8107]], "relaxed_in": "r²SCAN", "before_relaxation": {"source": "a calculated one from the Alexandria database", "space_group": "Pnma", "cell": {"a": 12.327, "b": 4.437, "c": 11.737}, "sites": [["La", "4c", 0.0537, 0.25, 0.127], ["La", "4c", 0.2259, 0.25, 0.8005], ["La", "4c", 0.3809, 0.25, 0.0522], ["Rh", "4c", 0.1286, 0.25, 0.3654], ["Ge", "4c", 0.305, 0.25, 0.4988], ["Ge", "4c", 0.4854, 0.25, 0.8104]]}}, "notes_on_the_results": {"notes": ["The relaxed crystal is itself among the listed phases, one from Alexandria.", "No lower state came from starting with parallel spins.", "It has no gap, as the valence and conduction bands overlap, by at least 0.22 eV."]}, "run_times": {"relaxation_and_ground_state": ["The learned potential PET-MAD, first guess at the structure, which DFT may not use (24 atoms): 17 s on 4 vCPUs (AMD EPYC).", "r²SCAN single point (24 atoms, 20 k-points, spin-polarised): 1.9 min on 4 vCPUs (Intel Xeon).", "r²SCAN single point, 4 runs (24 atoms): from 8 s (72 k-points, light settings) to 50 s (72 k-points, spin-polarised, light settings) on 16 vCPUs, summing to 1.9 min.", "r²SCAN relaxation (24 atoms, 72 k-points, 7 steps): 53 s on 16 vCPUs (Intel Xeon).", "r²SCAN single point with band energies, 3 runs (24 atoms, 84 k-points): from 21 s (bands at 24 k-points) to 48 s (bands at 18 k-points) on 16 vCPUs, summing to 1.7 min.", "Together these used 80 vCPU-minutes."]}}